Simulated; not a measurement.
{"material": "amorphous Si₇₉Al₂₁ oxynitride with 13% N", "nominal_atomic_percent": {"Al": 7.56, "N": 8.32, "O": 55.7, "Si": 28.42}, "how_its_cells_were_made": "The learned potential PET-MAD-S 1.6 cooled 6 melts of about 100 atoms (starting temperature 3900 to 4500 K) at 85 to 98 K/ps, with its pressure corrected to DFT's, to 45% of their starting temperature, and then to 300 K in a few ps. VASP, in r²SCAN+rVV10 without spin, then relaxed each glass's atoms and volume at 0 K. Springs kept the hot anions from pairing. So fast a quench leaves more disorder than a real glass has, and the composition may really crystallise or unmix.", "cell": "Number 4 of 6. One cell's values scatter about the glass's.", "atoms_in_the_cell": {"Al": 8, "N": 8, "O": 56, "Si": 28}, "structure": {"method": "A learned potential's quench, last relaxed in r²SCAN+rVV10 by our DFT code.", "cubic_cell_side_angstrom": 10.999, "positions_angstrom": {"Al": [[0.16, 5.79, 9.08], [1.26, 8.74, 7.61], [0.07, 8.09, 0.53], [8.81, 3.47, 9.49], [9.13, 7.9, 9.78], [6.16, 1.41, 1.12], [3.38, 3.66, 0.28], [6.33, 0.22, 9.18]], "N": [[9.67, 3.7, 5.82], [9.67, 6.17, 6.07], [5.38, 3.27, 4.01], [4.99, 1.44, 8.77], [6.51, 8.15, 1.42], [4.16, 4.13, 9.51], [7.44, 4.57, 3.81], [9.58, 0.72, 6.28]], "O": [[6.76, 7.52, 6.46], [0.95, 9.86, 8.84], [4.87, 2.59, 0.44], [8.07, 9.53, 5.75], [9.66, 0.23, 8.93], [0.95, 5.01, 5.16], [7.37, 0.14, 7.82], [1.42, 0.64, 3.56], [9.94, 5.35, 3.4], [2.78, 8.53, 6.9], [7.77, 2.01, 4.8], [10.36, 8.34, 2.08], [2.67, 2.56, 7.89], [10.33, 0.04, 2.03], [6.81, 1.53, 10.43], [8.58, 2.49, 8.11], [10.62, 9.0, 6.5], [8.95, 7.87, 8.08], [6.13, 8.84, 4.15], [7.99, 5.74, 1.42], [7.73, 7.11, 10.27], [0.49, 0.72, 10.66], [5.64, 5.92, 0.01], [3.24, 7.4, 2.24], [9.62, 4.87, 8.53], [0.44, 7.13, 7.85], [10.24, 1.96, 3.94], [10.15, 3.07, 10.5], [10.52, 6.81, 10.38], [7.2, 2.2, 2.22], [4.22, 8.9, 0.25], [3.11, 10.0, 4.83], [5.51, 6.1, 8.27], [5.28, 5.87, 2.91], [10.25, 9.89, 4.26], [8.01, 7.21, 3.53], [5.43, 5.53, 5.58], [7.44, 4.96, 7.1], [3.19, 0.01, 7.3], [3.04, 4.87, 6.81], [3.96, 1.1, 3.55], [5.26, 9.64, 6.42], [6.36, 9.74, 10.06], [3.23, 4.81, 1.55], [6.7, 3.92, 9.64], [2.89, 10.0, 2.2], [1.71, 8.41, 0.39], [4.54, 1.81, 6.11], [0.4, 2.36, 1.72], [8.17, 9.73, 2.74], [3.13, 5.65, 4.15], [1.57, 4.85, 8.96], [1.92, 2.9, 10.79], [10.06, 9.29, 10.53], [2.76, 3.15, 4.77], [5.72, 10.78, 1.41]], "Si": [[6.55, 8.94, 5.72], [7.03, 2.89, 3.65], [6.96, 6.72, 0.59], [5.53, 2.6, 9.86], [0.12, 1.23, 2.81], [3.01, 8.67, 1.27], [5.73, 9.44, 0.51], [10.03, 7.5, 7.0], [6.28, 6.06, 6.84], [0.47, 2.3, 0.1], [9.34, 2.1, 5.25], [9.02, 4.8, 6.94], [9.57, 10.12, 5.69], [3.63, 9.77, 6.34], [3.66, 5.91, 2.64], [9.78, 9.69, 2.72], [2.86, 10.9, 3.52], [5.52, 5.18, 9.58], [4.15, 2.32, 4.62], [10.85, 10.57, 9.75], [5.8, 4.92, 4.13], [2.83, 4.13, 8.28], [10.38, 5.04, 4.94], [8.38, 5.71, 3.01], [7.16, 8.48, 2.94], [8.75, 0.91, 7.79], [3.84, 1.47, 7.54], [2.51, 4.67, 5.27]]}}, "density": {"method": "The volume that VASP's r²SCAN+rVV10 gave after the learned potential's quench.", "known_error": "It was 4% from the measured density (root mean square) in 45 oxide glasses and dense films.", "g_per_cm3": 2.51}, "thermal_conductivity": {"method": "Calculated by the harmonic theory of Allen and Feldman, in r²SCAN+rVV10 without spin, by our plane-wave PAW DFT code. That relaxed the cell's atoms again at its volume, to 0.003 eV/Å, and found its force constants by perturbation theory, at 500 eV and Γ. They were interpolated to 4×4×4 wavevectors, with the long-ranged forces of the Born charges. A mode's diffusivity sums its couplings to the others by the heat flux, and we gave that sum's delta function a Gaussian's standard deviation of 1.6 meV, which is four spacings of the lower half of the modes. The modes have Bose–Einstein statistics, and the structure is frozen at every temperature. Anharmonicity, the long free paths of sound waves, any electrons' heat and a film's interfaces are left out.", "known_error": "It usually reads low, and it failed its check on films. For about 55 bulk oxide glasses at room temperature, it gave a median 0.8 of the measured value, and 0.65 to 1.1 for eight in ten. About a quarter of those were measured as diffusivities, which we multiplied by our own heat capacities. For 19 oxide and nitride films the median was 0.8 too, but that range was 0.5 to 1.6, and it predicted the changes between one laboratory's films no better than assuming none. In–Zn and In–Ga–Zn oxides read 0.45 to 0.75, and no oxide of Hf or Zr could be checked. Other temperatures are nearly unchecked, and the cold values can be much lower still, as Si₃N₄'s was at 100 K.", "at_300_k_w_per_m_k": 0.974, "along_x_y_and_z_at_300_k_w_per_m_k": [0.917, 0.991, 1.01], "by_temperature_w_per_m_k": {"100 K": 0.444, "150 K": 0.642, "200 K": 0.786, "250 K": 0.893, "300 K": 0.974, "400 K": 1.09, "500 K": 1.16, "600 K": 1.2}}, "dielectric_response": {"method": "Perturbation theory in r²SCAN+rVV10 by our DFT code, on a shifted 2×2×2 mesh, with the ions' part from the harmonic modes at Γ. One soft mode can dominate that part in a cell.", "known_error": "These weren't themselves checked against measurements. In 356 oxide cells both constants were a median 2% above those of a method in VASP, whose static constant erred by about 25% against measured oxides. That one was 1.6 to 1.8 times too high for five of nine films with much La or Zr, and only 0.4 to 0.6 of the four highest measured constants, those of Nb₂O₅, SrTa₂O₆, LaLuO₃ and a bismuth borate.", "electronic_dielectric_constant": 2.46, "static_dielectric_constant": 5.03, "mean_born_charges_e": {"Al": 2.71, "N": -2.0, "O": -1.7, "Si": 3.2}}, "run_times": ["r²SCAN+rVV10 relaxation, perturbation theory with a field and Allen–Feldman sums in our DFT code (100 atoms): 425 s on 16 vCPUs (AMD EPYC)."]}